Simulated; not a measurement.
{"formula": "CaRuGe3", "space_group": "I4mm", "property": "optical response and colour of a metal", "method": {"name": "r²SCAN", "program": "dft", "known_error": "In our tests on 21 metals, its reflectance near 633 nm missed the measured one by 4 percentage points in the median, but by 19 to 28 in copper, TiN and AuAl₂, and in an earlier test by 38 in VN."}, "notes": ["The spectrum is that of independent particles, without local fields or spin–orbit coupling. The free electrons' damping isn't calculated, but taken as 0.1 eV. The transitions between bands are smeared by 0.1 eV, and their lifetimes, which would smooth peaks and dips, are left out.", "A reflectance is a flat surface's at normal incidence, and the colour is that of its mirror reflection in daylight. They and ε are means over polarisations. The film is free-standing and has that mean ε, and the sunlight is AM1.5G. The sphere is far smaller than the wavelength, and a value for a range is a mean over photon energy.", "The lowest plasmon is taken as the first energy at which ε₁ rises through zero with an ε₂ under 2, or under 5 if that zero is sharp. The strongest peak of energy loss can lie far higher. Over 8 eV ε₁ often grazes zero, so the plasmon can be many eV wide, and another zero could have counted. Its energy hasn't been tested against measurement."], "structure": {"cell": {"a": 4.388, "c": 10.086}, "sites": [["Ca", "2a", 0, 0, 0], ["Ru", "2a", 0, 0, 0.3477], ["Ge", "2a", 0, 0, 0.5807], ["Ge", "4b", 0, 0.5, 0.2434]], "relaxed_in": "r²SCAN", "starting_structure": "a calculated one from the Alexandria database"}, "values": {"unscreened_plasma_energy_of_free_electrons_eV": 4.25, "least_unscreened_plasma_energy_over_polarisations_eV": 4.01, "polarisation_of_plasmon_and_onset": "none, as they are those of the mean ε", "lowest_plasmon_eV": 16.74, "interband_onset_eV": null, "reflectance_percent": {"450 nm": 48, "550 nm": 55, "633 nm": 60, "650 nm": 62}, "permittivity_at_633_nm": {"ε1": -6.6, "ε2": 17}, "interband_ε2": {"0.5 eV": 70, "0.75 eV": 48, "1 eV": 26, "1.25 eV": 30, "1.5 eV": 37, "2 eV": 17, "3 eV": 12, "5 eV": 10}, "plasmonic_quality_−ε1/ε2_at_633_nm": 0.39, "colour_CIELAB": {"L*": 79, "a*": 2, "b*": 8, "C*": 8}, "sunlight_absorbed_by_an_opaque_piece_percent": 40, "daylight_through_a_10_nm_film_percent": 29, "width_of_hyperbolic_range_eV": 0.0, "absorption_of_a_small_sphere_in_water_um2_per_um3": {"400 to 700 nm": 19, "700 to 1350 nm": 4.5}, "mean_interband_ε2_from_800_to_2500_nm": 39}, "ground_state": {"method": "r²SCAN", "program": "dft", "energy_above_hull_meV_per_atom": 87, "magnetic_order": "none"}, "notes_on_the_results": {"notes": ["The free electrons' plasma energy is 4.25 eV (4.4 across c and 4.0 along c). The mean ε₁ first rises through zero at 1.13 eV, but with an ε₂ of 27 that is too damped to count as a plasmon. The lowest zero that is sharp, or has little loss, is the plasmon at 16.74 eV.", "Up to 8 eV, the mean ε₂ of the transitions between bands has local peaks of 37 at 1.5 eV and 10 at 5.6 eV. It is already over 1 at 0.3 eV, the lowest energy that is looked at, so no onset is given. A clear window, in which it stays under 1 just above the plasmon, is looked for only where the plasmon lies under 5 eV.", "At 633 nm, by axis, ε is −9.3 + 17i across c and −1.3 + 18i along c. Depending on the polarisation, it reflects 64% across c and 54% along c, a contrast of 10 points.", "The absorption of a small sphere of it in water has no strong, clear peak between 0.5 and 5 eV, but rises to 51 μm² per μm³ by 5 eV. The sphere's plasmon needs ε₁ near −3.5 and a small ε₂.", "From 3.95 eV to 4.91 eV, ε₁ is negative for one polarisation and positive for another, and that is the widest of several such stretches. But to count as hyperbolic it has to be larger in size than ε₂ in both, and no such range is 0.05 eV wide. Within that stretch it comes nearest at 4.39 eV, where ε is −1.5 + 9.8i across c and 1.3 + 8.4i along c."]}, "run_times": {"this_property": ["r²SCAN single point with independent-particle optics (5 atoms, 600 k-points, 74 bands, k·p interpolation between the k-points): 56 s on 4 vCPUs (AMD EPYC)."]}}